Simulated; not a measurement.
{"material": "amorphous InGaZnO₄", "defect": "Au in place of In", "method": "These results are calculated by density functional theory, in the hybrid HSE06 unless a key names another functional. The film is modelled by 6 periodic cells, with no surface, which were chosen from 8 for a low energy and a wide gap. First the learned potential PET-MAD-S 1.6 quenched them from the melt at about 60 K/ps, with springs to keep hot anions from pairing. r²SCAN then aged each by keeping whichever of over 100 local disturbances lowered it, and r²SCAN+rVV10 relaxed it to zero stress. Plain r²SCAN then relaxed its atoms once more. Each site is a random In atom of a cell. The film only relaxes about the defect, and isn't melted or annealed with it, so an impurity that was there during growth may be bonded otherwise. Our plane-wave PAW DFT code relaxed each charge at fixed volume and spin, first in r²SCAN (500 eV) from distorted starts and from the neighbouring charges' structures, and then in HSE06 (450 eV) from the best of those, at the k-point (¼, ¼, ¼), with Γ too for the band edges. Spin–orbit coupling and zero-point motion are left out. Charged cells have Kumagai and Oba's correction, and vertical levels that of Gake et al., both in our own code, with the film's dielectric constants from perturbation theory in r²SCAN, at Γ in one to three of its cells.", "known_error": "In our tests, mostly on vacancies, H and main-group guests in oxides and nitrides, a site's thermodynamic level in HSE06 moved by 0.05 eV in VASP at the same structures (root mean square), by 0.2 in a cell four times as large, and by 0.2 with 60% more starts, which moved a mean of six sites by 0.1. Most hardly moved, and a few by 1 eV or more. Those starts moved HSE06's vertical levels by 0.4 eV, and formation energies in both HSE06 and r²SCAN by 0.2, apart from two sites in Si₃N₄. Where we compared them, HSE06's gaps of such cells lay from about 1.5 eV under measured ones (SiO₂ and AlN) to about 1 over (Nb₂O₅), so whether a level near an edge is in a real film's gap isn't settled.", "check_against_measurements": "In HSE06, eleven vertical levels in amorphous oxides were 0.9 eV from measured absorption, photoemission and detrapping energies (root mean square), which misses our bar of 0.6, though an absorption also has the attraction that these leave out. The error in a change was 1.2 eV, against 2.1 for predicting none. HSE06's thermodynamic levels in two silicate glasses failed against redox potentials in melts: under 80% of pairs were in order, and changes were worse than predicting none. A melt compensates each charge and these cells don't, and the errors follow the defect's charge, by about 1 eV for each unit.", "definitions": "A level is the Fermi level at which two relaxed charges are equal in energy, whatever barrier lies between them. A vertical level keeps the atoms of its first charge, and has no attraction between electron and hole. Each method's edges are its own highest filled and lowest empty levels of the same cell with nothing added. They can be tail states, and they and the film's own traps can lie on the miscoordinated atoms that a fast quench leaves. U is the level at which a charge gains an electron less that at which it loses one. It is given only at sites where every carrier is on or beside the defect, and the spin on the Au changes in both steps with no bond between anions made or broken, so its mean needn't be the difference of the mean levels. A carrier counts as spread if under about half of it lies in a sphere of 15 atoms' volume. So small a cell can't hold a shallow, hydrogen-like state. A state with no unpaired electron is spin-restricted. Each method has its own state of each charge, which is the lowest that it found, except that one with a spread carrier has to be 0.7 eV lower to count, and one with a carrier trapped elsewhere 0.5 eV. Charges that weren't tried can be lower, as the film itself can trap further carriers. A bond is any contact within 0.45 Å of the covalent radii's sum that no third atom bridges at over 80°. Formation energies have the Fermi level at the method's own valence edge, and exchange atoms with fcc Au and tetragonal In. They leave out what the glass itself gained, where undoing the defect shows a gain. If the Au held all the change, its formal valence would be the charge plus 3. An atom's spin or share is that in its Voronoi cell.", "charges_tried": ["+1", "0", "−1", "−2"], "site": "5 of 6", "place_angstrom": [4.04, 1.18, 6.01], "bonds_of_the_In_that_was_there_in_r2scan": "O at 2.08, O at 2.14, O at 2.21, O at 2.22, O at 2.23, O at 2.25 Å", "the_host_cells_atoms_by_number_of_bonds_in_r2scan": {"Ga": {"4": 8, "5": 6, "6": 1}, "In": {"5": 9, "6": 6}, "O": {"3": 26, "4": 33, "5": 1}, "Zn": {"4": 9, "5": 6}}, "structure_before_relaxing_made_from_the_r2scan_host": {"lattice_angstrom": [[10.6, -0.059, 0.395], [-0.066, 11.175, 0.141], [0.393, 0.138, 10.858]], "positions_angstrom": {"Ga1": [1.38, 1.58, 4.5], "Ga2": [7.53, 7.0, 7.79], "Ga3": [9.62, 3.79, 11.62], "Ga4": [6.83, 8.03, 1.94], "Ga5": [9.24, 5.79, 5.77], "Ga6": [1.79, 3.6, 10.09], "Ga7": [7.7, 9.01, 9.91], "Ga8": [8.9, 9.95, 2.84], "Ga9": [10.63, 9.94, 10.48], "Ga10": [6.16, 10.02, 4.34], "Ga11": [10.18, 0.3, 7.82], "Ga12": [4.55, 5.73, 8.02], "Ga13": [0.6, 0.94, 1.08], "Ga14": [3.79, 7.86, 2.95], "Ga15": [2.96, 10.73, 3.1], "In16": [4.74, 8.88, 8.29], "In17": [5.61, 6.95, 5.17], "In18": [6.97, 5.19, 2.85], "In19": [2.23, 6.42, 6.03], "In20": [8.05, 1.34, 9.71], "In21": [6.56, 4.03, 5.97], "In22": [4.73, 2.64, 8.94], "In23": [10.04, 5.07, 8.82], "In24": [2.7, 0.05, 8.93], "In25": [8.59, 1.82, 3.44], "In26": [10.65, 8.45, 7.77], "In27": [0.81, 7.82, 3.64], "In28": [9.82, 7.12, 0.9], "In29": [0.23, 4.5, 3.02], "O30": [0.6, 2.84, 11.37], "O31": [8.21, 6.08, 9.19], "O32": [2.21, 4.14, 2.46], "O33": [0.51, 6.43, 2.05], "O34": [2.48, 11.25, 4.87], "O35": [0.88, 3.6, 8.49], "O36": [1.32, 8.24, 10.39], "O37": [10.33, 5.34, 10.89], "O38": [8.12, 6.76, 2.06], "O39": [5.58, 7.15, 3.04], "O40": [2.74, 2.77, 5.14], "O41": [0.54, 1.57, 6.31], "O42": [2.83, 6.67, 3.99], "O43": [5.39, 4.55, 9.18], "O44": [3.86, 10.44, 7.25], "O45": [8.47, 1.33, 7.61], "O46": [1.84, 1.09, 2.49], "O47": [6.68, 8.7, 5.5], "O48": [3.15, 2.37, 10.46], "O49": [8.86, 3.96, 2.55], "O50": [7.97, 11.05, 4.67], "O51": [1.2, -0.35, -0.07], "O52": [6.78, 8.56, 8.34], "O53": [3.13, 1.77, 7.86], "O54": [9.65, 8.81, 4.06], "O55": [5.58, 0.54, 4.77], "O56": [8.51, 3.34, 10.25], "O57": [6.19, 5.92, 7.02], "O58": [2.16, 9.14, 2.52], "O59": [5.65, 2.38, 6.96], "O60": [4.06, 10.01, 10.06], "O61": [4.07, 7.58, 6.56], "O62": [4.29, 9.35, 4.07], "O63": [10.51, 2.56, 4.36], "O64": [3.48, 7.29, 1.2], "O65": [7.12, 10.67, 10.28], "O66": [7.86, 2.65, 5.19], "O67": [10.95, 5.73, 5.14], "O68": [5.98, 4.92, 0.96], "O69": [9.68, 0.44, 2.34], "O70": [9.35, 9.18, 1.2], "O71": [4.34, 11.2, 1.99], "O72": [1.4, 8.38, 5.66], "O73": [4.21, 7.08, 9.25], "O74": [0.95, 6.62, 7.83], "O75": [9.0, 7.33, 6.73], "O76": [7.11, 1.85, 1.99], "O77": [5.32, 4.84, 4.45], "O78": [6.61, 8.07, 11.09], "O79": [1.01, 10.21, 8.31], "O80": [9.51, 10.02, 7.08], "O81": [9.87, 11.61, 9.85], "O82": [7.02, 9.69, 2.68], "O83": [9.47, 8.56, 9.65], "O84": [2.6, 5.19, 10.42], "O85": [4.55, 2.83, 2.53], "O86": [6.02, 1.85, 10.33], "O87": [9.13, 4.42, 7.02], "O88": [7.72, 5.6, 4.8], "O89": [3.25, 4.88, 7.04], "Zn90": [2.38, 8.95, 0.52], "Zn91": [7.26, 0.97, 6.08], "Zn92": [7.14, 4.77, 10.0], "Zn93": [3.66, 4.05, 3.83], "Zn94": [3.07, 9.4, 5.75], "Zn95": [8.57, 9.28, 5.63], "Zn96": [1.99, 3.18, 6.99], "Zn97": [5.28, 6.62, 10.97], "Zn98": [5.12, -0.26, 0.12], "Zn99": [5.55, 1.21, 2.92], "Zn100": [2.28, 5.76, 1.36], "Zn101": [5.82, 2.95, 1.01], "Zn102": [2.97, 2.49, 1.53], "Zn103": [9.54, 2.65, 6.36], "Zn104": [2.14, 6.77, 9.43], "Au105": [4.04, 1.18, 6.01]}}, "gap_in_hse06_ev": 2.5, "gap_in_r2scan_ev": 1.34, "levels": [{"charges": "+1/0", "above_valence_edge_in_hse06_ev": 0.49, "below_conduction_edge_in_hse06_ev": 2.01, "above_valence_edge_in_r2scan_ev": -0.03, "notes_on_hse06": ["Here a carrier lies mainly on the film's atoms beyond the defect's first neighbours at charge +1, in a trap that the film has anyway or that the defect made."]}, {"charges": "0/−1", "above_valence_edge_in_hse06_ev": 2.05, "below_conduction_edge_in_hse06_ev": 0.46, "above_valence_edge_in_r2scan_ev": 1.28}, {"charges": "−1/−2", "above_valence_edge_in_hse06_ev": 2.18, "below_conduction_edge_in_hse06_ev": 0.32, "above_valence_edge_in_r2scan_ev": 1.28}], "vertical_levels": [{"from_charge": "0", "to_charge": "−1", "above_valence_edge_in_hse06_ev": 3.46, "below_conduction_edge_in_hse06_ev": -0.96, "notes_on_hse06": ["Here it lies within the conduction band."]}, {"from_charge": "−1", "to_charge": "0", "above_valence_edge_in_hse06_ev": 0.75, "below_conduction_edge_in_hse06_ev": 1.75}, {"from_charge": "−1", "to_charge": "−2", "above_valence_edge_in_hse06_ev": 3.7, "below_conduction_edge_in_hse06_ev": -1.2, "notes_on_hse06": ["Here it lies within the conduction band."]}, {"from_charge": "−2", "to_charge": "−1", "above_valence_edge_in_hse06_ev": 0.53, "below_conduction_edge_in_hse06_ev": 1.98}], "u_by_charge_in_hse06_ev": {"−1": 0.13}, "states_in_hse06": [{"charge": "+1", "unpaired_electrons": 1, "carriers": "some trapped elsewhere in the film", "lowest_of_the_charges_tried_at_fermi_levels": "below 0.49 eV", "formation_energy_in_r2scan_ev": 4.86, "correction_included_in_hse06_ev": 0.19, "bonds_of_the_added_Au": "O at 1.95, O at 2.00, O at 2.00, O at 2.00 Å", "atoms_with_most_spin": [{"atom": "O76", "spin": 0.62, "from_the_added_atom_angstrom": 4.9, "bonds": "Zn at 1.96, Zn at 1.96, In at 2.16 Å"}, {"atom": "O85", "spin": 0.29, "from_the_added_atom_angstrom": 4.4, "bonds": "Zn at 1.92, Zn at 1.97, Zn at 2.03, Zn at 2.08 Å"}], "other_minima": [{"uncorrected_energy_over_this_in_hse06_ev": 0.19, "unpaired_electrons": 1}, {"uncorrected_energy_over_this_in_hse06_ev": 0.71, "unpaired_electrons": 1, "carriers": "on or beside the defect"}], "unpaired_electrons_tried_in_either_method": [1, 3], "starts": {"HSE06": 3, "r²SCAN": 18}, "largest_force_ev_per_angstrom": 0.042, "relaxed_positions_of_atoms_that_moved_over_0.15_angstrom": {"Ga1": [1.39, 1.61, 4.74], "Ga12": [4.58, 5.89, 7.95], "Ga13": [0.41, 0.99, 0.91], "Ga15": [2.63, 10.84, 2.85], "In22": [4.73, 2.92, 9.12], "O34": [2.3, 11.25, 4.62], "O40": [2.55, 2.99, 5.14], "O43": [5.39, 4.84, 9.34], "O44": [3.72, 10.39, 7.14], "O46": [1.7, 1.15, 2.2], "O47": [6.8, 8.59, 5.49], "O48": [3.14, 2.52, 10.45], "O50": [8.04, 10.98, 4.52], "O53": [3.35, 1.7, 7.98], "O54": [9.74, 8.86, 3.94], "O55": [5.72, 0.41, 5.1], "O56": [8.33, 3.24, 10.48], "O59": [5.51, 2.73, 7.08], "O62": [4.37, 9.2, 4.2], "O66": [7.87, 2.53, 5.29], "O69": [9.42, 0.54, 2.1], "O76": [6.81, 1.78, 2.36], "O88": [7.82, 5.48, 4.78], "Zn91": [7.58, 0.7, 6.06], "Zn92": [7.23, 4.87, 10.09], "Zn94": [2.92, 9.61, 5.53], "Zn95": [8.68, 9.16, 5.53], "Zn96": [2.16, 3.24, 7.01], "Zn99": [5.22, 1.1, 3.29], "Au105": [4.6, 1.0, 6.64]}}, {"charge": "0", "unpaired_electrons": 0, "carriers": "on or beside the defect", "lowest_of_the_charges_tried_at_fermi_levels": "above 0.49 eV and below 2.05 eV", "formation_energy_in_r2scan_ev": 4.83, "bonds_of_the_added_Au": "O at 1.96, O at 1.99, O at 2.00, O at 2.00 Å", "unpaired_electrons_tried_in_either_method": [0, 2], "starts": {"HSE06": 2, "r²SCAN": 18}, "largest_force_ev_per_angstrom": 0.025, "relaxed_positions_of_atoms_that_moved_over_0.15_angstrom": {"Ga1": [1.39, 1.61, 4.72], "Ga12": [4.58, 5.89, 7.95], "Ga13": [0.49, 0.97, 0.95], "Ga15": [2.74, 10.88, 2.89], "In22": [4.74, 2.91, 9.13], "O34": [2.29, 11.24, 4.65], "O40": [2.53, 3.0, 5.15], "O43": [5.39, 4.84, 9.32], "O44": [3.74, 10.39, 7.15], "O46": [1.79, 1.15, 2.22], "O50": [8.03, 10.94, 4.55], "O53": [3.36, 1.7, 7.97], "O55": [5.74, 0.43, 5.09], "O59": [5.52, 2.74, 7.07], "O61": [4.13, 7.48, 6.65], "O62": [4.38, 9.22, 4.21], "O66": [7.88, 2.53, 5.28], "O69": [9.58, 0.46, 2.21], "O71": [4.38, 11.1, 2.12], "O76": [6.99, 1.81, 2.26], "O88": [7.84, 5.47, 4.77], "Zn91": [7.58, 0.71, 6.06], "Zn94": [2.92, 9.6, 5.55], "Zn95": [8.66, 9.15, 5.55], "Zn96": [2.16, 3.24, 7.01], "Zn99": [5.43, 1.18, 3.19], "Zn101": [5.84, 2.88, 1.16], "Au105": [4.61, 1.01, 6.63]}}, {"charge": "−1", "unpaired_electrons": 1, "carriers": "on or beside the defect", "lowest_of_the_charges_tried_at_fermi_levels": "above 2.05 eV and below 2.18 eV", "formation_energy_in_r2scan_ev": 6.11, "correction_included_in_hse06_ev": 0.03, "bonds_of_the_added_Au": "O at 2.07, O at 2.08, O at 2.18, O at 2.24 Å", "atoms_with_most_spin": [{"atom": "Au105", "spin": 0.51}, {"atom": "O59", "spin": 0.17, "from_the_added_atom_angstrom": 2.2, "bonds": "In at 2.03, In at 2.09, Au at 2.18 Å"}, {"atom": "O53", "spin": 0.11, "from_the_added_atom_angstrom": 2.1, "bonds": "Zn at 2.06, Au at 2.07, In at 2.07, In at 2.17 Å"}, {"atom": "O44", "spin": 0.1, "from_the_added_atom_angstrom": 2.2, "bonds": "Zn at 1.92, In at 2.03, In at 2.23, Au at 2.24 Å"}], "unpaired_electrons_tried_in_either_method": [1], "starts": {"HSE06": 1, "r²SCAN": 15}, "largest_force_ev_per_angstrom": 0.016, "relaxed_positions_of_atoms_that_moved_over_0.15_angstrom": {"Ga1": [1.4, 1.64, 4.75], "Ga10": [5.95, 9.84, 4.27], "Ga12": [4.61, 5.86, 7.96], "Ga13": [0.47, 0.92, 0.86], "Ga15": [2.83, 10.85, 2.93], "In18": [7.07, 4.86, 2.86], "In22": [4.77, 2.86, 9.09], "In25": [8.74, 1.88, 3.45], "In29": [0.36, 4.49, 3.15], "O30": [0.65, 2.84, 11.21], "O34": [2.3, 11.28, 4.66], "O38": [8.08, 6.6, 2.1], "O40": [2.5, 3.06, 5.13], "O43": [5.39, 4.82, 9.35], "O44": [3.67, 10.28, 7.27], "O46": [1.77, 1.03, 2.15], "O48": [3.2, 2.51, 10.43], "O49": [9.13, 3.95, 2.55], "O50": [8.33, 11.1, 4.47], "O53": [3.34, 1.74, 7.91], "O55": [5.85, 0.39, 4.89], "O59": [5.77, 2.72, 7.26], "O61": [4.21, 7.4, 6.6], "O62": [4.18, 9.29, 4.17], "O66": [7.96, 2.57, 5.29], "O69": [9.44, 0.54, 1.97], "O71": [4.49, 11.15, 2.18], "O76": [6.96, 2.53, 2.58], "O85": [4.36, 2.73, 2.57], "Zn91": [7.6, 0.72, 5.97], "Zn94": [2.85, 9.66, 5.64], "Zn96": [2.22, 3.23, 7.02], "Zn99": [5.49, 1.34, 3.21], "Zn101": [5.67, 2.94, 1.11], "Zn102": [2.79, 2.56, 1.52], "Au105": [4.64, 1.04, 6.46]}}, {"charge": "−2", "unpaired_electrons": 0, "carriers": "on or beside the defect", "lowest_of_the_charges_tried_at_fermi_levels": "above 2.18 eV", "formation_energy_in_r2scan_ev": 7.39, "correction_included_in_hse06_ev": 0.35, "bonds_of_the_added_Au": "O at 2.02, O at 2.06 Å", "other_minima": [{"uncorrected_energy_over_this_in_hse06_ev": 0.12, "unpaired_electrons": 0}], "unpaired_electrons_tried_in_either_method": [0, 2], "starts": {"HSE06": 2, "r²SCAN": 14}, "largest_force_ev_per_angstrom": 0.011, "relaxed_positions_of_atoms_that_moved_over_0.15_angstrom": {"Ga1": [1.36, 1.61, 4.72], "Ga10": [5.95, 9.82, 4.3], "Ga12": [4.56, 5.92, 8.04], "Ga13": [0.54, 1.0, 0.86], "Ga15": [2.76, 10.81, 2.9], "In20": [7.92, 1.32, 9.61], "In22": [4.72, 2.91, 9.14], "O34": [2.19, 11.2, 4.62], "O40": [2.45, 3.04, 5.11], "O43": [5.24, 4.94, 9.55], "O44": [3.61, 10.22, 7.32], "O46": [1.85, 1.1, 2.14], "O48": [3.1, 2.51, 10.41], "O50": [8.36, 11.07, 4.53], "O51": [1.16, -0.27, -0.28], "O53": [3.49, 1.81, 7.81], "O55": [5.82, 0.4, 4.78], "O59": [6.41, 3.16, 7.94], "O61": [4.17, 7.4, 6.6], "O62": [4.2, 9.22, 4.2], "O68": [6.13, 4.87, 1.14], "O69": [9.63, 0.48, 2.11], "O71": [4.41, 11.02, 2.13], "O73": [4.06, 7.25, 9.25], "O81": [9.73, 11.54, 9.83], "O84": [2.48, 5.3, 10.41], "Zn90": [2.5, 8.85, 0.43], "Zn91": [7.52, 0.72, 5.93], "Zn92": [7.16, 4.44, 9.32], "Zn94": [2.86, 9.65, 5.67], "Zn95": [8.63, 9.21, 5.51], "Zn96": [2.19, 3.21, 7.01], "Zn97": [5.43, 6.4, 11.01], "Au105": [4.67, 1.18, 6.24]}}]}